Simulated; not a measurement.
{"film": "amorphous In–Zn oxide (In:Zn = 1:1)", "defect": "one added H", "method": "Plane-wave PAW DFT in VASP 6.6.1, with the potentials In_d, Ga_d_GW, Zn, O and H, at 450 eV, in a periodic amorphous cell of about 72 metal atoms, made self-consistent at the one k-point (¼, ¼, ¼). Each run begins with a rough one in PBEsol, which in a charged cell gives a BRMIX warning, as it starts from neutral atoms. Every run is a single point at a structure that r²SCAN relaxed in our DFT code, in a cell that a learned potential had quenched. A defect's structure is a minimum from a search about one site. It needn't be the lowest there, nor its charge the stable one. The cell has one defect for about 100 O, and a uniform background cancels any charge. Its O are matched to the perfect film's by the least movement, which also names any vacant site, and a distance from the defect is from the nearest of that site and its H. r²SCAN and LAK are meta-GGAs, and HSE06 is a screened hybrid. A quadrupole coupling, as NMR sees it, is C_Q = eQV_zz/h, where V_zz is the largest principal value in size of the electric field gradient at the nucleus, with the atoms at rest and no spin. η is that tensor's asymmetry, from 0 to 1, and near 1 the sign of C_Q means little. Q is 2.85783 for ²H, −25.58 for ¹⁷O, 772 for ¹¹⁵In, 107 for ⁷¹Ga and 122 for ⁶⁷Zn, in mb (Pyykkö, Mol. Phys. 116, 1328, 2018), the last good to 8%. The cores are frozen, so their polarisation is left out. The atoms described are any H, any hydroxyl's O, the nearest metal to any H on metal and, where electrons are trapped, the nearby metal or pair of metals whose spheres gain most s electrons in r²SCAN. Beside an H, those must also match the metals that hold the electrons in our DFT code. If that leaves no O or no metal, the most changed one is added, which is that within 4 Å whose 1s level the defect moves most, up or down. In, Ga and Zn count as bonded to O within 2.65, 2.35 and 2.5 Å, and to H within 2.45, 2.2 and 2.25, and H to O within 1.3.", "film's_making": "The film is modelled by 7 cubic, periodic and stoichiometric cells of 162 atoms, with no surface and no hydrogen of their own. A learned potential cooled each from a melt, at 10 K/ps from 1,900 to 700 K, at no pressure. 5 more of this film's cells were dropped for beginning to crystallise. r²SCAN relaxed the cells to zero pressure, though a cube keeps a shear stress of about 1 GPa, and aged them: it put a vacancy (neutral, and +2) or a proton at each O, or a hydride beside each metal atom, relaxed, undid that and relaxed again, and kept any form that was over 0.04 eV lower with no O–O or metal–metal bond. A wider search can still find lower ones. A sputtered or ALD film isn't made so, and its structure may differ.", "known_errors": "Against PySCF's r²SCAN with all electrons in 11 small molecules, the gradients at In, Ga and Zn were on average 10 to 12% too small with the usual potentials, and 2 to 4% with semicore ones, which free the next s and p shells. With either they were about 4% too small at O, and 3% too large at H. In four cells of amorphous InGaZnO₄, semicore potentials raised In's by 10%, Ga's by 9% and Zn's by 4%. No value here is corrected for that. In five defects' cells with the usual potentials, a cutoff of 600 eV or four k-points moved an element's in r²SCAN by under 1% on average. No larger cell was tried, and no second code has repeated a film.", "lab_check": "Against seven measured couplings of Zn, Ga and O in crystalline oxides and hydroxides, r²SCAN's median miss was 20%, which misses our bar of 15%, LAK's 20% and HSE06's 18%. r²SCAN's were 20 to 26% too small at three Ga, 43% at the one Zn, and up to 17% too large at three O. With semicore potentials, which we tried afterwards, its median miss was 18%. We found none at In or H, or in a film.", "series": "Quadrupole couplings: added H atoms in amorphous In–Zn oxide (In:Zn = 1:1)", "cell": {"name": "cell 2, site 135", "atoms_with_no_defect": "In36 Zn36 O90", "side_Å": 12.77, "film's_density_g/cm³": 6.32}, "charge": "+1", "hydrogen_is": "a hydroxyl", "atoms_within_4_Å_of_the_defect_or_described_below,_by_their_numbers_in_this_cell,_xyz_in_Å": "H 162: 0.00 0.00 0.00; O 117: -0.55 -0.66 0.52; O 132: 1.33 0.75 -0.49; In 26: 1.22 -0.80 1.83; Zn 48: -1.44 0.39 2.02; In 5: -1.41 -1.80 -1.23; In 6: 0.96 0.37 -2.42; O 84: -0.71 2.17 1.47; O 80: 0.91 -1.82 -1.83; O 135: -1.05 -0.22 -2.64; In 8: 1.32 2.49 0.71; O 118: 2.85 -1.29 0.61; O 123: 1.74 1.20 2.40; O 74: -2.84 1.35 -1.04; Zn 65: 3.40 0.34 -0.42; Zn 63: 2.22 -2.64 -0.68; O 85: -0.57 -0.38 3.55; O 92: 0.73 -2.87 2.19; In 35: -2.54 2.70 0.50; O 153: -3.35 -1.69 -0.19; O 140: -0.09 2.40 -2.95; O 82: -3.26 0.98 1.73; O 112: -1.33 -3.68 -0.23; In 4: -2.08 1.67 -2.92; Zn 61: -1.03 -3.43 1.69", "nuclei": [{"nucleus": "²H of atom 162", "is": "a hydroxyl's H", "neighbours_(and_how_many_O_each_metal_has)": "nearest O at 1.008 and 1.60 Å; its O has Zn at 2.04 Å (4 O), In at 2.21 Å (6 O), In at 2.25 Å (6 O)", "C_Q_MHz": {"r²SCAN": 0.176, "LAK": 0.173, "HSE06": 0.177}, "η": {"r²SCAN": 0.14, "LAK": 0.15, "HSE06": 0.14}}, {"nucleus": "¹⁷O of atom 117", "is": "a hydroxyl's O", "neighbours_(and_how_many_O_each_metal_has)": "Zn at 2.04 Å (4 O), In at 2.21 Å (6 O), In at 2.25 Å (6 O); H at 1.008 Å", "from_the_defect_Å": 1.01, "in_the_perfect_film": "Zn at 1.94 Å (4 O), In at 2.13 Å (6 O), In at 2.14 Å (6 O), Zn at 2.18 Å (5 O)", "moved_from_there_Å": 0.44, "in_the_perfect_film_in_r²SCAN": {"C_Q_MHz": -4.07, "η": 0.71}, "C_Q_MHz": {"r²SCAN": 3.78, "LAK": 3.8, "HSE06": 3.91}, "η": {"r²SCAN": 0.72, "LAK": 0.9, "HSE06": 0.64}}, {"nucleus": "⁶⁷Zn of atom 61", "is": "the most changed metal within 4 Å", "neighbours": "O at 1.91, 1.96, 1.97 and 2.04 Å; nearest metal In at 2.91 Å", "from_the_defect_Å": 3.96, "in_the_perfect_film": "O at 1.91, 1.96, 1.98, 2.18 and 2.45 Å; nearest metal In at 3.04 Å", "moved_from_there_Å": 0.44, "in_the_perfect_film_in_r²SCAN": {"C_Q_MHz": 22.1, "η": 0.15}, "C_Q_MHz": {"r²SCAN": 13.9, "LAK": 14.2, "HSE06": 14.2}, "η": {"r²SCAN": 0.42, "LAK": 0.41, "HSE06": 0.42}}], "other_atoms_within_4_Å": {"columns": "the atom (and its neighbours), its distance from the defect in Å, C_Q in MHz in the perfect film in r²SCAN, the same here in r²SCAN, LAK and HSE06, and η here in r²SCAN", "rows": ["O 132 (In2Zn, was In3Zn) 1.60 -3.93 -3.66 -3.38 -3.94 0.63", "In 26 (6 O) 2.34 132 -105 -105 -111 0.08", "Zn 48 (4 O) 2.51 -15.9 -19.9 -20.2 -21.0 0.61", "In 5 (6 O) 2.59 -187 -192 -192 -203 0.27", "In 6 (5 O) 2.63 232 255 254 270 0.87", "O 84 (In3Zn) 2.72 1.27 1.54 1.51 1.59 0.19", "O 80 (In2Zn2) 2.74 -1.22 -1.00 -0.88 -1.11 0.67", "O 135 (In4) 2.85 1.49 -1.57 -1.55 -1.61 0.82", "In 8 (6 O) 2.91 228 192 190 201 0.10", "O 118 (In2Zn2) 3.19 -1.23 1.11 1.04 1.20 0.86", "O 123 (In3Zn) 3.20 2.53 2.49 2.38 2.64 0.82", "O 74 (In3) 3.32 4.73 4.86 4.44 5.18 0.49", "Zn 65 (4 O) 3.44 33.7 32.4 33.0 32.9 0.53", "Zn 63 (4 O) 3.52 18.4 17.6 18.0 18.0 0.73", "O 85 (In2Zn2, was InZn3) 3.62 3.14 3.07 2.91 3.17 0.45", "O 92 (InZn3) 3.68 -1.13 1.51 1.41 1.61 0.66", "In 35 (6 O) 3.75 127 127 124 134 0.46", "O 153 (In2Zn) 3.76 3.33 -3.82 -3.65 4.04 1.00", "O 140 (In3Zn) 3.80 1.92 2.44 2.28 2.62 0.66", "O 82 (In3Zn) 3.82 2.47 2.21 2.11 -2.30 0.87", "O 112 (InZn3) 3.92 0.88 -1.14 -1.08 -1.27 0.53", "In 4 (5 O) 3.96 176 177 175 185 0.13"]}, "run_times": ["r²SCAN ground state, with core levels and field gradients, in VASP, 2 runs (162 to 163 atoms): 602 to 1,083 s each on 16 vCPUs (AMD EPYC).", "LAK ground state, with core levels and field gradients, in VASP (163 atoms): 1,277 s on 16 vCPUs (Intel Xeon).", "HSE06 ground state, with core levels and field gradients, in VASP (163 atoms): 3,520 s on 16 vCPUs (AMD EPYC)."]}